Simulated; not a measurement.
{"formula": "Ba3Bi2O8", "space_group": "R-3m", "property": "electronic permittivity and Born charges", "method": {"name": "HSE06 perturbation theory, with the ions held, on the structure from r²SCAN", "program": "dft", "known_error": "In our tests of HSE06 on 19 crystals without moments, the electronic permittivity was typically 2% from the measured one, and at worst 35% too low."}, "notes": ["Those differ slightly, which adds to the error of any difference between the runs, and can by itself fail a check.", "The indices and the reflectance, at normal incidence, hold well below the gap and above the vibrations, and the polarisability is by Clausius and Mossotti's relation. A single permittivity is a mean over directions, and the single index and the reflectance follow from the mean electronic permittivity. The principal indices are listed lowest first, and the birefringence is their spread.", "Tensors have x along a and y in the plane of a and b, and a Born tensor is that of the atom at its site's listed position, with a row for each direction of the field. An element's sites are numbered in the structure's order.", "The values leave out spin–orbit coupling.", "The remaining notes are on the crystal's structure and ground state.", "The gap in r²SCAN is typically 20 to 30% too narrow, by our tests."], "caution": "Some of these results are doubtful; see the notes after them.", "structure": {"cell": {"a": 6.215, "c": 21.662}, "sites": [["Ba", "3a", 0, 0, 0], ["Ba", "6c", 0, 0, 0.199], ["Bi", "6c", 0, 0, 0.406], ["O", "6c", 0, 0, 0.3144], ["O", "18h", 0.1579, 0.8421, 0.1024]], "relaxed_in": "r²SCAN", "starting_structure": "a calculated one from the Open Quantum Materials Database"}, "values": {"electronic_permittivity": 3.78, "refractive_index": 1.94, "principal_refractive_indices": [1.923, 1.923, 1.983], "birefringence": 0.06, "reflectance_below_the_gap": 0.103, "electronic_polarisability_Å3_per_formula_unit": 27.7, "electronic_permittivity_tensor": [[3.7, 0, 0], [0, 3.7, 0], [0, 0, 3.93]], "born_charges_e": [{"site": "Ba1", "mean": 2.71, "tensor": [[2.71, 0, 0], [0, 2.71, 0], [0, 0, 2.7]]}, {"site": "Ba2", "mean": 3.04, "tensor": [[2.67, 0, 0], [0, 2.67, 0], [0, 0, 3.77]]}, {"site": "Bi", "mean": 3.44, "tensor": [[3.41, 0, 0], [0, 3.41, 0], [0, 0, 3.48]]}, {"site": "O1", "mean": -1.91, "tensor": [[-1.44, 0, 0], [0, -1.44, 0], [0, 0, -2.84]]}, {"site": "O2", "mean": -1.97, "tensor": [[-2.22, 0.38, 0.25], [0.38, -1.78, -0.14], [0.29, -0.17, -1.92]]}]}, "ground_state": {"method": "r²SCAN", "program": "dft", "energy_above_hull_meV_per_atom": 99, "magnetic_order": "none"}, "notes_on_the_results": {"notes": ["The field's k-mesh was a little too coarse. So HSE06's response is corrected by two thirds of the change that r²SCAN shows from that mesh to a converged one, since HSE06's electronic permittivity changed by about that share in our tests. Uncorrected, the mean electronic permittivity is 3.73.", "The structure's stability wasn't tested in HSE06. In r²SCAN a vibration at Γ is imaginary, at 82i cm⁻¹."]}, "run_times": {"this_property": ["HSE06 single point (13 atoms, 25 k-points): 11 s on 16 vCPUs (AMD EPYC).", "HSE06 DFPT permittivity and Born charges with their ground state (13 atoms, 25 k-points): 5.8 min on 16 vCPUs (AMD EPYC).", "r²SCAN DFPT permittivity and Born charges with their ground state (13 atoms, 25 k-points): 87 s on 4 vCPUs (AMD EPYC).", "r²SCAN DFPT permittivity and Born charges with their ground state (13 atoms, 108 k-points, further k-points of its own for the field's response): 29 s on 16 vCPUs (AMD EPYC).", "Together these used 1.8 vCPU-hours."]}}